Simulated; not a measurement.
{"formula": "GaSiSe", "space_group": "R-3m", "property": "electric field gradients and quadrupole couplings", "method": {"name": "r²SCAN+rVV10", "program": "dft", "known_error": "In our tests on 74 crystals, 83 quadrupole couplings of various elements lay typically 10% from the measured ones, and within 25% four times in five, though small ones can be far off."}, "notes": ["The gradients are for atoms at rest. Vzz is the tensor's principal value of largest size. A coupling is the size of eQVzz/h, for the isotope's tabulated quadrupole moment Q (Stone, IAEA, INDC(NDS)-0833, 2021).", "The remaining notes are on the crystal's structure and ground state.", "The gap in r²SCAN+rVV10 is typically 20 to 30% too narrow, by our tests."], "structure": {"cell": {"a": 3.801, "c": 33.32}, "sites": [["Ga", "6c", 0, 0, 0.2503], ["Si", "6c", 0, 0, 0.1785], ["Se", "6c", 0, 0, 0.3825]], "relaxed_in": "r²SCAN+rVV10", "starting_structure": "a calculated one, made by putting other elements into a structure from the Materials Project or the Crystallography Open Database and relaxing it with the learned potential PET-OMat"}, "values": {"sites": {"Ga": {"Vzz_1e21_V_per_m2": -8.75, "asymmetry": 0.0, "Vzz_axis": "along c (towards a neighbouring Si)", "isotope": "69Ga", "quadrupole_coupling_size_MHz": 36.2, "highest_NQR_line_MHz": 18.1}, "Si": {"Vzz_1e21_V_per_m2": 0.31, "asymmetry": 0.0}, "Se": {"Vzz_1e21_V_per_m2": -13.0, "asymmetry": 0.0}}}, "ground_state": {"method": "r²SCAN+rVV10", "program": "dft", "energy_above_hull_meV_per_atom": 4, "magnetic_order": "none"}, "notes_on_the_results": {"notes": ["By Löwdin's projections, Ga's p orbital along the axis of Vzz holds 0.69 electrons, and the two across it 0.53 each on average. These counts move charge from anions to cations, so they compare only between sites with like neighbours, and to about 0.03 electron. In our tests an imbalance of under 0.2 electron followed the gradient poorly."]}, "run_times": {"this_property": ["r²SCAN+rVV10 single point with electric field gradients (6 atoms, 338 k-points): 16 s on 4 vCPUs (Intel Xeon).", "r²SCAN+rVV10 single point (6 atoms, 338 k-points): 15 s on 4 vCPUs (AMD EPYC).", "Together these used 2.1 vCPU-minutes."]}}